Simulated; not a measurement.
{"formula": "InSbS", "space_group": "C2/m", "property": "point defect", "of": {"defect": "Sb vacancy"}, "method": {"name": "r²SCAN+rVV10 supercell at one k-point, searched from several starting structures in PBEsol, corrected for its size, and set against HSE06's band edges", "program": "VASP 6.6.1, with our DFT code for the band edges and the permittivity, and pydefect 0.10.1 for the correction", "known_error": "This sort of defect wasn't checked systematically, but donors' levels deeper than 0.1 eV were 0.4 eV from measured ones on average, and anion vacancies' 0.6 eV; formation energies were 0.5 eV off for Schottky and Frenkel pairs, nearly all in halides, and a like calculation of neutral oxygen vacancies was 0.8 eV off."}, "notes": ["Charges from +3 to −3 were calculated, in a supercell of 48 atoms whose images lie 11.2 Å apart. There, at one mean-value k-point, away from Γ, VASP relaxed 25 defect structures with PBEsol, and then, with r²SCAN+rVV10, the best at each charge that the defect held. A relaxation stops, often at its first step in the second functional, once it is predicted to gain under 4 meV more in the first or 8 meV in the second, and that gain is counted. One that runs out of steps may have up to 50 meV left. The size correction (after Kumagai and Oba) uses a static permittivity of 7.8 to 12.8 by axis.", "The remaining notes are on the crystal's structure and ground state.", "Without spin–orbit coupling, a narrow gap in r²SCAN+rVV10 of a compound of Sb, Te, Hg or Tl can be too wide as well as too narrow."], "caution": "Some of these results are doubtful; see the notes after them.", "structure": {"cell": {"a": 12.235, "b": 3.984, "c": 7.87, "beta": 112.81}, "sites": [["In", "4i", 0.176, 0, 0.1063], ["Sb", "4i", 0.1584, 0, 0.448], ["S", "4i", 0.3891, 0, 0.1122]], "relaxed_in": "r²SCAN+rVV10", "starting_structure": "a calculated one from the Alexandria database"}, "values": {"host_band_gap_eV": 1.41, "stable_charges": [0, -1, -3], "transition_levels": [{"charges": "0/-1", "above_valence_band_eV": 0.53, "below_conduction_band_eV": 0.88}, {"charges": "-1/-3", "above_valence_band_eV": 1.16, "below_conduction_band_eV": 0.25}], "formation_energy_with_fermi_level_at_valence_band_top_eV": {"+1": 1.79, "0": 1.63, "-1": 2.16, "-2": 3.87, "-3": 4.47}, "formation_energy_with_fermi_level_in_mid_gap_eV": 1.45, "growth_for_these_energies": {"favours_the_defect": "most", "chemical_potentials_from_elements_at_0_K_eV": {"Sb": 0.0}, "in_equilibrium_with": ["the phases into which the crystal would decompose, in its place", "elemental Sb"]}, "unpaired_electrons": {"0": 1, "-1": 0, "-3": 0}, "capture_of_a_carrier": {"charge_before": 0, "captures": "electron", "zero_phonon_line_eV": 0.88, "relaxation_energy_eV": 0.22, "mean_phonon_energy_meV": 17, "huang_rhys_factor": 12.5, "classical_barrier_to_nonradiative_capture_eV": 0.51, "emission_peak_if_radiative_eV": 0.66, "emission_width_at_300_K_eV": 0.25}}, "ground_state": {"method": "r²SCAN+rVV10", "program": "our DFT code", "energy_above_hull_meV_per_atom": 57, "magnetic_order": "none"}, "notes_on_the_results": {"notes": ["Aligned by the mean electrostatic potential, HSE06's valence-band top lies 0.14 eV below r²SCAN+rVV10's, and its conduction-band bottom 0.17 eV above r²SCAN+rVV10's, whose gap is 1.09 eV with the supercell's settings. These values leave out spin–orbit coupling, which narrows the ground state's gap by 0.06 eV. Unless it is said below, a deep level stays put while those edges move, so its depth changes by that edge's shift.", "The level (−1/−3) takes more than one electron at once (negative U), and there the charge −2 lies 0.55 eV higher. No positive state was found to be stable in the gap (though the crossing (+1/0) lies only 0.16 eV inside the valence band).", "At a charge of 0, with one unpaired electron and 71% of the atoms' spin on two Sb, its nearest In (at first 2.78 Å away) moves about 0.45 Å inwards, and its 2 nearest Sb (at first 2.87 Å away) move by under 0.05 Å on average. At a charge of −1, one In atom nearby moves 1.1 Å, and then has 3 S at 2.66 to 2.83 Å and 2 Sb at 2.94 Å. At a charge of −3, one In atom nearby moves 1.9 Å towards the site, and then has 4 S at 2.75 to 3.04 Å, 1 In at 2.88 Å and 1 Sb at 2.92 Å, while one other In atom moves 1.4 Å towards the site.", "These energies put the crystal 42 meV per atom above its competing phases of other formulas, so it is taken as level with them, which narrows the chemical potentials' range or fixes them.", "At a charge of 0 the defect can capture an electron from the conduction-band bottom, which frees 0.88 eV. The atoms then move, by 6.0 amu^½ Å in mass-weighted distance, and give 0.22 eV to phonons, so the emission peaks at 0.66 eV. Of that relaxation, 0.06 eV is the correction for the cell's size, mostly for the ions' polarisation beyond it. The motion and its forces are only those within the cell. By the forces that set off that motion, the phonons' mean energy is 17 meV, and so the Huang–Rhys factor is 13. That makes the band 0.14 eV wide at half its height in the cold, and 0.25 eV at 300 K. The two states' parabolas cross 0.51 eV up, which is the classical barrier to capture without light. Any error in HSE06's gap passes into these energies. Stiff modes rule the phonons' mean energy, so the Huang–Rhys factor is a lower bound. In our tests in GaN, this method's emission peaks were 0.15 to 0.9 eV too low.", "That near the conduction-band bottom, and at so high a charge, (−1/−3) may not lie in the gap at all, given the error of the correction for the cell's size.", "The size correction reaches 1.7 eV, so the energy at a charge of −3 is less sure. Only the nearest neighbours are listed, so longer bonds may be left out.", "The remaining notes are on the crystal's structure and ground state.", "The crystal lies 57 meV per atom above another structure of this formula, one from our own calculations in space group Pnma."]}, "run_times": {"this_property": ["Our DFT code, r²SCAN single point, 2 runs (6 atoms): 3 s (60 k-points) and 10 s (240 k-points) on 4 vCPUs.", "Our DFT code, r²SCAN single point with band energies (6 atoms, 60 k-points, bands at 114 k-points): 4 s on 16 vCPUs (AMD EPYC).", "Our DFT code, r²SCAN single point with band energies, 4 runs (6 atoms): from 3 s (60 k-points, bands at 11 k-points) to 12 s (108 k-points, bands at 4 k-points) on 4 vCPUs, summing to 24 s.", "Our DFT code, HSE06 single point with band energies (6 atoms, 108 k-points, bands at 5 k-points): 82 s on 16 vCPUs (AMD EPYC).", "Our DFT code, r²SCAN DFPT Γ-point phonons, permittivity and Born charges with their ground state (6 atoms, 108 k-points, further k-points of its own for the field's response): 32 s on 16 vCPUs (AMD EPYC).", "pydefect, finite-size charge corrections, 28 runs: 2 to 3 s each on 4 vCPUs, summing to 61 s.", "Its runs, timed or not, include those on the perfect crystal, and any on an element, but not those behind its hull of competing phases."]}}